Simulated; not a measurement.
{"formula": "K3NaMg2Cl8", "space_group": "P-3m1", "property": "refractive index and optical absorption", "method": {"name": "r²SCAN+rVV10 by independent particles, moved to HSE06's gap, without excitons, local fields, phonons or spin–orbit coupling", "program": "dft", "known_error": "In our tests on 54 crystals with direct gaps over 1.2 eV, it missed the refractive index measured below the gap by 3% on average, while Abbe numbers were about a quarter too high, and absorption near the edge was often only half the measured."}, "notes": ["The onsets rest on HSE06's gap, which is too narrow in such halides, and leave out excitons, which lower a real edge and so take back part of that error. In our tests on five, that gap lay from 1.5 eV under the measured edge of absorption to 0.3 above it.", "The remaining notes are on the crystal's structure and ground state.", "The gap of a halide in r²SCAN+rVV10 is typically 25 to 35% too narrow, by our tests."], "structure": {"cell": {"a": 7.165, "c": 8.874}, "sites": [["K", "1a", 0, 0, 0], ["K", "2d", "1/3", "2/3", 0.3965], ["Na", "1b", 0, 0, 0.5], ["Mg", "2d", "1/3", "2/3", 0.8094], ["Cl", "2d", "1/3", "2/3", 0.065], ["Cl", "6i", 0.1659, 0.8341, 0.6917]], "relaxed_in": "r²SCAN+rVV10", "starting_structure": "a calculated one from the Alexandria database"}, "values": {"refractive_index_at_long_wavelengths": 1.56, "electronic_permittivity": 2.45, "refractive_index_at_589_nm": 1.58, "refractive_index_at_589_nm_by_polarisation": {"across c": 1.57, "along c": 1.59}, "birefringence_at_long_wavelengths": 0.018, "birefringence_at_589_nm": 0.019, "abbe_number": 50, "onset_of_direct_absorption_at_1_per_μm_eV": 6.4, "onset_above_band_gap_eV": 0.11, "onset_of_direct_absorption_at_10_per_μm_eV": 7.24, "direct_absorption_at_589_nm_per_μm": 0, "efficiency_of_an_ideal_solar_cell_0.5_μm_thick_by_direct_absorption_percent": 0.0}, "ground_state": {"method": "r²SCAN+rVV10", "program": "dft", "energy_above_hull_meV_per_atom": 86, "magnetic_order": "none"}, "notes_on_the_results": {"notes": ["Every transition is moved up by 0.72 eV, which makes the least direct gap 6.29 eV, as in HSE06. That is also its band gap.", "The transition across r²SCAN+rVV10's least direct gap, at Γ, is forbidden or nearly so: its Kane energy 2|p|²/m is under 0.01 eV. The first transition at that point whose mean Kane energy is 1 eV or more lies 0.09 eV higher.", "Some polarisation reaches 1 per μm at 6.39 eV, and at 6.94 eV all of them do, a spread of 0.55 eV. By axis, it is first reached at 6.39 eV across c and 6.94 eV along c.", "Up to 13 eV, the mean ε₂, smoothed by 0.1 eV, has peaks of 3.5 at 9.0 eV and 4.0 at 10.5 eV."]}, "run_times": {"this_property": ["HSE06 single point with band energies (14 atoms, 18 k-points, bands at 2 k-points): 16 s on 16 vCPUs (Intel Xeon).", "r²SCAN+rVV10 single point with independent-particle optics (14 atoms, 4×4×4 k-mesh, 132 bands, k·p interpolation between the k-points): 92 s on 4 vCPUs (Intel Xeon).", "r²SCAN+rVV10 single point with independent-particle optics (14 atoms, 4×4×4 k-mesh, 1 k-point for the optics, 44 empty bands): 29 s on 4 vCPUs (Intel Xeon).", "Together these used 12 vCPU-minutes."]}}